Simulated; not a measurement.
{"formula": "Na3CmF8", "space_group": "I4/mmm", "property": "electric field gradients and quadrupole couplings", "method": {"name": "r²SCAN", "program": "dft", "known_error": "In our tests on 74 crystals, none a known magnet or with a U, 83 quadrupole couplings lay typically 10% from the measured ones, but small ones can be far off, and in four salts with nearly degenerate d orbitals Fe's Mössbauer splittings were mostly 1.6 to 3 times too large."}, "notes": ["The gradients are for atoms at rest. Vzz is the tensor's principal value of largest size. A coupling is the size of eQVzz/h, for the isotope's tabulated quadrupole moment Q (Stone, IAEA, INDC(NDS)-0833, 2021). A site's number counts its element's sites in the structure's order.", "Spin–orbit coupling is left out, which can move the gradients at and beside Cm. In our tests it moved some heavy elements' by next to nothing, and Bi's in Bi₂Se₃ by over half.", "The gradients are those of the magnetic state, whose order, uneven filling of the orbitals or slight distortion can give a site a gradient or an asymmetry that the structure's symmetry forbids. Where it makes a site's atoms differ, the largest is given. An NQR line leaves out the hyperfine field of that order, which would split it.", "The remaining notes are on the crystal's structure and ground state.", "Nearly all the compounds of Cm from which the hull is built are copies of like elements' compounds, so a missing competing phase is likelier than usual.", "A partly filled 5f shell has several states in r²SCAN, and a calculation can end in one that is up to 0.1 eV per atom above the lowest, with another gap and another ranking of the magnetic orders.", "The ground state's moments on curium are the spins alone, without the orbital moments that spin–orbit coupling brings. The real moments on curium, and their order, may be quite different, or they may vanish.", "r²SCAN can choose the wrong magnetic order in a metal."], "caution": "Some of these results are doubtful; see the notes after them.", "values": {"sites": {"Na1": {"Vzz_1e21_V_per_m2": 0.27, "asymmetry": 0.0, "Vzz_axis": "along c", "isotope": "23Na", "quadrupole_coupling_size_MHz": 0.678, "highest_NQR_line_MHz": 0.339}, "Na2": {"Vzz_1e21_V_per_m2": -0.18, "asymmetry": 0.0, "Vzz_axis": "along c", "isotope": "23Na", "quadrupole_coupling_size_MHz": 0.46, "highest_NQR_line_MHz": 0.23}, "Cm": {"Vzz_1e21_V_per_m2": null}, "F": {"Vzz_1e21_V_per_m2": 9.7, "asymmetry": 0.05}}}, "structure": {"cell": {"a": 5.358, "c": 10.841}, "sites": [["Na", "2a", 0, 0, 0], ["Na", "4d", 0, 0.5, 0.25], ["Cm", "2b", 0, 0, 0.5], ["F", "16m", 0.2355, 0.2355, 0.3818]], "relaxed_in": "r²SCAN", "starting_structure": "a calculated one, made by putting other elements into a structure from the Materials Project or the Crystallography Open Database, with its cell estimated from like compounds, by learned potentials and a fit to DFT's volumes"}, "ground_state": {"method": "r²SCAN", "program": "dft", "energy_above_hull_meV_per_atom": 0, "magnetic_order": "ferromagnetic", "kind_of_order_is_decided_in_this_method": false}, "notes_on_the_results": {"notes": ["In 10²¹ V/m², Vzz comes out as −24.0 (asymmetry 0.00) at Cm. That isn't given as a value, since the f shell may be partly filled, and this calculation can't be relied on for which of its orbitals are filled.", "At F, a coarser mesh of k-points may change the gradient by up to a quarter, or by 0.04 × 10²¹ V/m² where it is small.", "The remaining notes are on the crystal's structure and ground state.", "The magnetic order is undecided, since the lowest states are too close to rank with confidence.", "The ground state's Fermi level lies about 0.2 eV below a gap of about 0.6 eV, with 1 hole between them for every 12 atoms. r²SCAN puts the filled 5f levels of curium too high and the empty ones too low, which can close a gap, and then makes its magnetic order unreliable. Such salts are usually insulators, so the real crystal may well have a gap."]}, "run_times": {"this_property": ["r²SCAN single point with electric field gradients, 2 runs (12 atoms, spin-polarised): 32 s (600 k-points) and 59 s (1,152 k-points) on 16 vCPUs (Intel Xeon)."]}}